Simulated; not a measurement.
{"formula": "LiCuCoF6", "space_group": "P4_2nm", "property": "orbital make-up of the electronic states", "method": {"name": "r²SCAN+U (U = 3 eV on Cu and 2.3 eV on Co), with Löwdin's projections of the states", "program": "our DFT code", "known_error": "In our tests on eleven compounds of Cr to Ni, VASP's U, which acts on other orbitals than our DFT code's, gave the d states 1 to 9 points more of the valence edge, in one made the lowest empty state another band's, and moved the d states' centre up by up to 0.4 eV and the anion's p down by up to 0.6 in the five where those were compared, while another choice of orbitals often changes a share by 10 to 60% of itself."}, "notes": ["Our DFT code projects the states on free atoms' orbitals, made orthogonal by Löwdin's method, and our own script averages over energy, so counts and shares are approximate.", "A shell's centre is the mean energy of the middle 80% of its filled states, over all its element's atoms, and its marks are the means around their 10% and 90% points. Its count includes its share of the bonds, so a formally empty shell has one too.", "What a shell has below the lowest energy that is counted, as in the 2s bands of N, O and F, is left out, so its count can be short.", "Energies are from the valence-band top, and states are counted down to −12 eV. A shell may have gaps between its marks, so its centre is a mean and needn't be a level. Weight in a distant band can pull a mark far out, and the centre too.", "The U lowers the filled states of the shell that it acts on and raises the empty ones, so these figures depend on its size.", "The shares of the highest filled and the lowest empty state are means over any states that are degenerate with them. Those within 0.3 eV can differ, since a flatter band nearby can outweigh that state.", "The rest of the states lies in shells that aren't named, such as most elements' outer s, or in no orbital, as between the atoms. Most metals' empty p shells aren't projected on, so their neighbours' counts and shares take in part of that weight.", "The remaining notes are on the crystal's structure and ground state.", "In our tests on five chlorides and bromides, the gap in r²SCAN with a U was up to 1.5 eV too narrow. We have tested no fluoride, whose gap may be several eV too narrow.", "r²SCAN+U can choose the wrong magnetic order, or give one to a crystal that really has none.", "Where Cu is beyond divalent, the gap and the moments can be false: r²SCAN with a U gave both to LaCuO₃, whose films are paramagnetic metals (Wang et al., arXiv:2504.07369, 2025)."], "caution": "The crystal's structure or ground state is in some doubt; see the notes after the results.", "structure": {"cell": {"a": 4.533, "c": 9.339}, "sites": [["Li", "2a", 0, 0, 0], ["Cu", "2a", 0, 0, 0.3354], ["Co", "2a", 0, 0, 0.6662], ["F", "4c", 0.1989, 0.1989, 0.5107], ["F", "4c", 0.2031, 0.2031, 0.8278], ["F", "4c", 0.2116, 0.2116, 0.1676]], "relaxed_in": "r²SCAN+U (U = 3 eV on Cu and 2.3 eV on Co)", "starting_structure": "a calculated one from the Materials Project"}, "values": {"filled_shells": {"Cu 3d": {"electrons_per_atom": 9.1, "centre_eV": -2.88, "lower_mark_eV": -5.2, "upper_mark_eV": -0.8}, "Co 3d": {"electrons_per_atom": 6.6, "centre_eV": -5.04, "lower_mark_eV": -7.2, "upper_mark_eV": -1.4}, "F 2p": {"electrons_per_atom": 5.7, "centre_eV": -3.05, "lower_mark_eV": -5.3, "upper_mark_eV": -1.4}}, "shares_within_0.3_eV_of_the_valence_band_top_percent": {"Cu 3d": 54, "F 2p": 43, "Co 3d": 2, "the rest": 2}, "shares_within_0.3_eV_of_the_conduction_band_bottom_percent": {"Co 3d": 88, "F 2p": 11}, "shares_of_the_highest_filled_state_percent": {"Cu 3d": 50, "F 2p": 45, "Co 3d": 3, "the rest": 2}, "shares_of_the_lowest_empty_state_percent": {"Co 3d": 89, "F 2p": 10, "the rest": 1}}, "ground_state": {"method": "r²SCAN+U", "program": "our DFT code", "energy_above_hull_meV_per_atom": 7, "magnetic_order": "antiferromagnetic"}, "notes_on_the_results": {"notes": ["The remaining notes are on the crystal's structure and ground state.", "The electrons with a U may settle in several states, and this is the lowest that a search found in this cell."]}, "run_times": {"this_property": ["Our DFT code, r²SCAN+U single point with density of states (18 atoms, 108 k-points, 864-point k-mesh for the density of states, spin-polarised): 1.8 min on 16 vCPUs (Intel Xeon)."]}}